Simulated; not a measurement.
{"series": "Ti adatoms on Co(0001), under strain", "what_changes": "the biaxial strain", "about": "These values are gathered from the members' own records, and the series may have further members that aren't given here. A pair of members is compared in the methods that have both. The methods disagree on it if two put it in opposite orders, each by more than any stated margin, and it's otherwise too close to tell if one is within that margin. Signs are counted likewise. A percentage is null where the mean size is within the margin. Agreement between methods doesn't show that they're right.", "quantities": [{"quantity": "barrier for hopping, in the easiest direction, in eV", "methods_and_checks": [{"for": ["3% of biaxial compression", "1.5% of biaxial compression", "1.5% of biaxial tension", "3% of biaxial tension"], "about": "Plane-wave PAW in the DFT code. Sites and paths were searched on a learned potential that was corrected to each member's first method, and were converged in every semilocal one, while any hybrid's values are single points. A barrier for hopping is the highest saddle on the lowest route that was found from the adatom's lowest site to a copy of it, less that site's energy. On flat faces, mostly of metals, r²SCAN+rVV10's barriers have a median error of 26% against 87 measurements, which misses our mark of 20%. No strained, capped, alloyed or partly covered metal was among them."}, {"for": ["no strain"], "about": "Plane-wave PAW in the DFT code. Sites and paths were searched on a learned potential that was corrected to each member's first method, and were converged in every semilocal one, while any hybrid's values are single points. A barrier for hopping is the highest saddle on the lowest route that was found from the adatom's lowest site to a copy of it, less that site's energy. On flat faces, mostly of metals, r²SCAN+rVV10's barriers have a median error of 26% against 87 measurements, which misses our mark of 20%."}], "members": [{"member": "3% of biaxial compression", "RPBE": 0.16, "r²SCAN+rVV10": 0.084}, {"member": "1.5% of biaxial compression", "RPBE": 0.171, "r²SCAN+rVV10": 0.099}, {"member": "no strain", "RPBE": 0.182, "r²SCAN+rVV10": 0.115}, {"member": "1.5% of biaxial tension", "RPBE": 0.192, "r²SCAN+rVV10": 0.131}, {"member": "3% of biaxial tension", "RPBE": 0.203, "r²SCAN+rVV10": 0.151}], "agreement": {"margin": 0.02, "r²SCAN+rVV10 against RPBE": {"on_each_member's_sign": {"agree": 5, "disagree": 0}, "on_each_pair's_order": {"agree": 6, "disagree": 0, "too_close_to_tell": 4}, "mean_difference": -0.0656, "mean_absolute_difference_as_percent_of_the_mean_size": 36.1, "mean_absolute_difference_in_changes_between_members_as_percent_of_their_mean_size": 55.1}}}, {"quantity": "adsorption energy, in eV", "methods_and_checks": ["Plane-wave PAW in the DFT code. Sites and paths were searched on a learned potential that was corrected to each member's first method, and were converged in every semilocal one, while any hybrid's values are single points. An adsorption energy is from the clean slab and the free atom, and is negative where the atom binds. Against 26 measured adsorption energies of metal atoms, nearly all on metals, r²SCAN+rVV10's median error is 26% (0.53 eV; always guessing the measured median gives 15%), and it binds too strongly in 21. That misses our mark of 10%."], "members": [{"member": "3% of biaxial compression", "RPBE": -4.753, "r²SCAN+rVV10": -4.956}, {"member": "1.5% of biaxial compression", "RPBE": -4.781, "r²SCAN+rVV10": -4.986}, {"member": "no strain", "RPBE": -4.792, "r²SCAN+rVV10": -4.983}, {"member": "1.5% of biaxial tension", "RPBE": -4.799, "r²SCAN+rVV10": -4.953}, {"member": "3% of biaxial tension", "RPBE": -4.809, "r²SCAN+rVV10": -4.915}], "agreement": {"margin": 0.02, "r²SCAN+rVV10 against RPBE": {"on_each_member's_sign": {"agree": 5, "disagree": 0}, "on_each_pair's_order": {"agree": 2, "disagree": 2, "too_close_to_tell": 6}, "mean_difference": -0.172, "mean_absolute_difference_as_percent_of_the_mean_size": 3.6, "mean_absolute_difference_in_changes_between_members_as_percent_of_their_mean_size": 190.0}}}]}